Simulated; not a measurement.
{"formula": "NaSn2Sb2", "space_group": "R-3m", "property": "relaxed structure and formation energy", "method": {"name": "r²SCAN+rVV10", "program": "dft", "known_error": "On layered crystals in our tests, it missed measured formation enthalpies by 0.08 eV per atom and volumes by 1.9% on average. Its competing phases and elements may have used any of our builds. Put on one zero, their energies agreed within 0.13 meV per atom in nine of ten, but about one magnetic run in fifty ended in another state."}, "notes": ["A learned potential took the relaxation's first steps, and DFT finished it. No distortion of lower symmetry was looked for, except any that an order of spins or orbitals brings, so the crystal may be unstable against one.", "The values with spin–orbit coupling rest on a further run, with no atom moved. All the others leave it out.", "The hull is built from a list of measured and predicted phases of these elements, in the same method. Most of those were relaxed by a learned potential and then loosely by DFT, which in a few left the potential's cell as it was.", "The states at the Fermi level are averaged over about 0.1 eV.", "The formation energy is relative to bcc Na, grey Sn and rhombohedral Sb."], "values": {"formation_energy_eV_per_atom": -0.198, "energy_above_hull_meV_per_atom": 6, "cohesive_energy_eV_per_atom": 2.93, "band_gap_eV": 0.0, "states_at_fermi_level_per_eV_per_atom": 0.45, "unenhanced_sommerfeld_coefficient_mJ_per_K2_per_mol_of_atoms": 1.07, "density_g_per_cm3": 5.54, "volume_Å3_per_atom": 30.21, "magnetic_order": "none", "formation_energy_with_spin_orbit_eV_per_atom": -0.201, "band_gap_with_spin_orbit_eV": 0.0, "states_at_fermi_level_with_spin_orbit_per_eV_per_atom": 0.45, "dimensions_of_bonding": 2, "is_polar": false, "nearest_neighbours_Å": {"Sn–Sb": 2.88, "Na–Sb": 3.27}, "neighbours": {"Na": "6 Sb at 3.27 Å [octahedron, angles 82 to 98°]", "Sn": "3 Sb at 2.88 Å and 3 Sn at 3.37 Å", "Sb": "3 Sn at 2.88 Å and 3 Na at 3.27 Å"}, "lowest_mixture_of_other_formulas": [{"formula": "NaSn3Sb3", "space_group": "Pmc2_1", "share_of_atoms": 0.7, "formation_energy_eV_per_atom": -0.15, "structure_is_by_analogy": true}, {"formula": "NaSnSb", "space_group": "P6_3mc", "share_of_atoms": 0.3, "formation_energy_eV_per_atom": -0.308, "structure_is_from": "the Materials Project"}], "energy_above_that_mixture_meV_per_atom": 0}, "structure": {"cell": {"a": 4.28, "c": 28.565}, "sites": [["Na", "3a", 0, 0, 0], ["Sn", "6c", 0, 0, 0.2067], ["Sb", "6c", 0, 0, 0.4081]], "relaxed_in": "r²SCAN+rVV10", "before_relaxation": {"source": "a calculated one, made by putting other elements into a structure from the Materials Project or the Crystallography Open Database and relaxing it with the learned potential PET-OMat", "space_group": "R-3m", "cell": {"a": 4.286, "c": 29.615}, "sites": [["Na", "3a", 0, 0, 0], ["Sn", "6c", 0, 0, 0.2043], ["Sb", "6c", 0, 0, 0.4094]]}}, "notes_on_the_results": {"notes": ["The strongest bonds, judged by their lengths, form layers, and the shortest contact between those is Sn–Sn at 3.37 Å.", "The crystal lies 6 meV per atom above another structure of this formula, one from our own calculations in space group R-3m too but with its atoms arranged differently. That structure has a formation energy of −0.203 eV per atom and 30.3 Å³ per atom, and is listed with 5 atoms in its primitive cell. On its own mesh of k-points, that structure's gap is zero in r²SCAN+rVV10.", "The relaxed crystal is itself among the listed phases, one built by analogy with a form of NaSn₂As₂.", "No moments survive from a start with parallel spins."]}, "run_times": {"relaxation_and_ground_state": ["The learned potential PET-MAD, first guess at the structure, which DFT may not use (5 atoms): 14 s on 4 vCPUs (AMD EPYC).", "r²SCAN+rVV10 single point, 3 runs (5 atoms): from 4 s (64 k-points, spin-polarised) to 5 s (256 k-points, spin-polarised, light settings) on 4 vCPUs (AMD EPYC), summing to 13 s.", "r²SCAN+rVV10 relaxation, 2 runs (5 atoms): 5 s (338 k-points, 7 steps) and 6 s (722 k-points, 6 steps) on 16 vCPUs (AMD EPYC).", "r²SCAN+rVV10 single point with band energies (5 atoms, 392 k-points, bands at 156 k-points): 6 s on 16 vCPUs (AMD EPYC).", "r²SCAN+rVV10 single point with density of states (5 atoms, 121 k-points, 968-point k-mesh for the density of states): 6 s on 4 vCPUs (AMD EPYC).", "r²SCAN+rVV10+SOC single point with density of states (5 atoms, 121 k-points, 968-point k-mesh for the density of states): 8 s on 16 vCPUs (AMD EPYC).", "Together these used 8.9 vCPU-minutes."]}}